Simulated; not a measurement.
{"material": "amorphous Ni₈₁B₁₉", "nominal_atomic_percent": {"B": 19.0, "Ni": 81.0}, "how_its_cells_were_made": "The learned potential PET-MAD-S 1.6 cooled 6 melts of about 100 atoms (starting temperature 2400 to 2700 K) at 66 to 73 K/ps, with its pressure corrected to DFT's, to 45% of their starting temperature, and then to 300 K in a few ps. VASP, in r²SCAN at one k-point, with collinear spin from a ferromagnetic start, then relaxed each glass's atoms and volume at 0 K. So fast a quench leaves more disorder than a real glass has, and the composition may really crystallise or unmix.", "cell": "Number 6 of 6. One cell's values scatter about the glass's.", "atoms_in_the_cell": {"B": 18, "Ni": 79}, "structure": {"method": "A learned potential's quench, relaxed in r²SCAN by VASP.", "cubic_cell_side_angstrom": 9.82, "positions_angstrom": {"B": [[6.56, 5.85, 6.58], [2.14, 0.66, 2.02], [6.23, 8.98, 8.51], [0.96, 4.29, 1.67], [3.43, 6.69, 5.3], [7.86, 1.34, 5.46], [4.4, 4.25, 8.73], [8.99, 4.15, 4.12], [5.71, 3.84, 3.54], [6.29, 7.27, 3.17], [9.03, 7.93, 1.64], [0.41, 9.6, 4.36], [2.82, 2.86, 3.76], [6.88, 2.19, 8.12], [3.09, 6.96, 1.14], [0.13, 5.02, 8.76], [3.04, 1.76, 7.08], [8.12, 2.91, 0.75]], "Ni": [[1.81, 0.46, 5.77], [0.6, 6.61, 7.63], [3.96, 1.34, 0.88], [4.54, 2.66, 4.61], [9.37, 2.93, 2.46], [0.37, 4.03, 7.09], [8.04, 7.01, 6.03], [0.16, 0.01, 2.07], [9.72, 5.67, 5.21], [5.77, 9.81, 0.84], [2.26, 2.74, 1.81], [5.77, 4.47, 5.41], [5.04, 8.39, 6.85], [3.19, 2.55, 8.94], [3.97, 6.13, 9.4], [6.22, 4.23, 7.88], [6.81, 0.05, 6.75], [9.48, 1.6, 0.17], [9.35, 6.85, 9.81], [3.59, 8.63, 5.04], [6.21, 2.66, 0.09], [5.44, 6.84, 4.96], [6.14, 0.86, 4.36], [8.4, 3.39, 8.65], [1.04, 3.4, 9.58], [1.73, 6.51, 3.96], [1.14, 1.78, 7.77], [6.35, 2.34, 6.3], [9.59, 2.52, 5.22], [7.59, 6.47, 1.85], [4.33, 3.89, 0.88], [2.47, 4.72, 8.16], [3.65, 4.84, 4.33], [2.97, 9.82, 7.91], [8.67, 1.56, 7.25], [4.21, 3.33, 6.93], [5.17, 1.02, 8.34], [7.45, 8.87, 2.36], [5.31, 7.4, 1.26], [2.79, 5.16, 2.13], [5.48, 2.19, 2.45], [1.17, 7.52, 1.81], [7.41, 2.91, 4.13], [1.24, 1.53, 3.66], [7.46, 5.57, 4.08], [2.2, 2.93, 5.7], [9.62, 5.62, 2.73], [7.49, 0.61, 9.15], [2.0, 7.96, 9.4], [4.36, 0.78, 6.01], [6.12, 6.89, 8.27], [7.31, 8.06, 0.15], [7.05, 8.57, 4.65], [3.35, 8.94, 1.45], [4.4, 8.49, 9.15], [4.42, 5.77, 6.95], [1.07, 7.94, 5.62], [9.29, 7.9, 3.72], [9.02, 9.45, 5.87], [1.77, 0.59, 0.1], [1.98, 8.97, 3.47], [3.59, 0.94, 3.36], [1.56, 5.7, 0.24], [9.0, 4.67, 0.7], [5.34, 5.49, 2.64], [8.57, 0.72, 3.78], [0.71, 9.18, 7.71], [2.81, 7.53, 7.21], [7.58, 1.35, 1.77], [2.09, 5.44, 6.03], [9.51, 9.13, 9.78], [8.01, 4.24, 6.14], [6.25, 5.26, 0.21], [3.74, 7.15, 3.1], [1.26, 4.09, 3.79], [5.17, 8.98, 3.15], [7.11, 4.01, 2.05], [8.19, 5.71, 8.07], [8.29, 8.31, 7.9]]}}, "density": {"method": "The volume that VASP's r²SCAN gave after the learned potential's quench.", "known_error": "Against 31 measured amorphous metals it was 3% high on average, and its root-mean-square error in a change was 9%.", "g_per_cm3": 8.47}}